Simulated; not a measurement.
{"formula": "CdInSbTe", "space_group": "R3m", "property": "point defect", "of": {"defect": "Te on Sb's site"}, "method": {"name": "HSE06 supercell at one k-point, with the atoms held where r²SCAN+rVV10 left them after a search in PBEsol, and corrected for its size", "program": "VASP 6.6.1, with our DFT code for the band gap and the permittivities, and pydefect 0.10.1 for the correction", "known_error": "This sort of defect wasn't checked systematically, but donors' levels deeper than 0.1 eV were 0.3 eV from measured ones on average, and anion vacancies' 0.5 eV."}, "notes": ["Only the nearest neighbours are listed, so longer bonds may be left out.", "A shallow level's depth isn't the hybrid's own, since the model takes its mass and permittivity from the study in r²SCAN.", "The remaining notes are on the crystal's structure and ground state.", "The ground state's two gaps alone don't show whether spin–orbit coupling has inverted the bands.", "Without spin–orbit coupling, a narrow gap in r²SCAN+rVV10 of a compound of Sb, Te, Hg or Tl can be too wide as well as too narrow.", "With spin–orbit coupling a gap in r²SCAN+rVV10 is usually too narrow, unless the bands are inverted, so it needn't be nearer the real one than the gap without."], "caution": "Some of these results are doubtful; see the notes after them.", "values": {"host_band_gap_eV": 0.81, "stable_charges": [1, 0], "transition_levels": [{"charges": "+1/0", "above_valence_band_eV": 0.81, "below_conduction_band_eV": 0.0, "kind": "shallow donor"}]}, "structure": {"cell": {"a": 4.605, "c": 22.666}, "sites": [["Cd", "3a", 0, 0, 0], ["In", "3a", 0, 0, 0.4961], ["Sb", "3a", 0, 0, 0.123], ["Te", "3a", 0, 0, 0.6217]], "relaxed_in": "r²SCAN+rVV10", "starting_structure": "a calculated one, made by putting other elements into a structure from the Materials Project or the Crystallography Open Database and relaxing it with the learned potential PET-OMat"}, "ground_state": {"method": "r²SCAN+rVV10", "program": "our DFT code", "energy_above_hull_meV_per_atom": 17, "magnetic_order": "none"}, "notes_on_the_results": {"notes": ["Charges from +1 to −1 were calculated, in a supercell of 48 atoms whose images lie 12.2 Å apart. There, at one mean-value k-point, away from Γ, VASP relaxed eleven defect structures with PBEsol, and then, with r²SCAN+rVV10, the best at each charge that the defect held. A relaxation stops, often at its first step in the second functional, once it is predicted to gain under 4 meV more in the first or 8 meV in the second, and that gain is counted. One that runs out of steps may have up to 50 meV left. The size correction (after Kumagai and Oba) uses a static permittivity of 13.3 to 13.8 by axis. Across a direct gap of only 0.54 eV that permittivity may be too large, and so the correction too small.", "VASP then ran HSE06 on two of the defect's structures and on the perfect cell, with the atoms held. Those are the states that were stable in r²SCAN or might become so, and the hybrid hasn't tested any other charge. The valence-band top is the perfect cell's highest level, moved by r²SCAN's step from its k-point to the true top, and the gap of 0.8 eV is HSE06's by our DFT code. These values leave out spin–orbit coupling, which narrows the ground state's gap by 0.23 eV.", "As the Fermi level rises through the gap, the defect's charge goes from +1 to 0. (+1/0) is shallow: no deeper state of its electron was found, and a hydrogen-like model with a calculated band mass of 0.067 free-electron masses binds it by under 0.01 eV. No negative state was found to be stable in the gap.", "Counting from the valence-band top, the study from r²SCAN+rVV10's energies, in the same gap, has (+1/0) shallow, under 0.01 eV from the conduction-band bottom by a hydrogen-like model.", "At a charge of +1, it has 1 Cd at 2.90 Å and 3 In at 2.91 Å, where Sb had 1 Cd at 2.79 Å and 3 In at 2.81 Å.", "In HSE06 some of the charge is in a band at a charge of 0, so that state is left out.", "At a charge of −1 the extra electrons spread widely from each of the search's usual starting structures that settled in PBEsol, whose conduction band lies too low. So four distorted starting structures were relaxed again at a k-point where that band lies 0.15 eV higher. The lowest structure that kept those electrons localised was relaxed in r²SCAN+rVV10 at the usual k-point, and kept them there too.", "These further numbers aren't settled. A state at a charge of 0 isn't counted, since some of the charge is in a band. If it is counted, then by HSE06's own states, at +1 and 0, (+1/0) lies 0.82 eV inside the conduction band. The energy of so spread an electron depends on the cell. At its one k-point, the perfect crystal's lowest empty level lies 1.13 eV above the conduction-band bottom, and the electron gains up to 0.08 eV by exchange with itself."]}, "run_times": {"this_property": ["Our DFT code, r²SCAN single point, 2 runs (4 atoms): 4 s (64 k-points) and 8 s (256 k-points) on 4 vCPUs (Intel Xeon 6975P-C).", "Our DFT code, r²SCAN single point with band energies, 3 runs (4 atoms, 196 k-points): from 5 s (bands at 3 k-points) to 24 s (bands at 98 k-points) on 4 vCPUs, summing to 34 s.", "Our DFT code, HSE06 single point (4 atoms, 108 k-points): 27 s on 16 vCPUs (AMD EPYC).", "Our DFT code, r²SCAN DFPT Γ-point phonons, permittivity and Born charges with their ground state (4 atoms, 256 k-points, further k-points of its own for the field's response): 2.1 min on 4 vCPUs (Intel Xeon 6975P-C).", "pydefect, finite-size charge corrections, 12 runs: 2 to 3 s each on 4 vCPUs (AMD EPYC), summing to 26 s.", "Its runs, timed or not, include those on the perfect crystal, and the semilocal search for the defect's structures."]}}